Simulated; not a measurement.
{"formula": "CuCo2S4", "space_group": "Fd-3m", "property": "surface energy and work function", "of": {"face": "(1 0 0)", "termination": "half a plane of Cu, with 2 S at 1.07 Å beneath it as cut"}, "method": {"name": "r²SCAN on a slab", "program": "dft", "known_error": "In our r²SCAN tests, work functions were 0.2 eV too low on average and up to 0.7 (37 faces of 16 crystals), and five elements' mean surface energies within 21% of measurement; compounds' are untested."}, "notes": ["The slab has no spin, so any moment that Co would take up at the face is left out.", "The surface stress is rough: in our test on one face of a metal, it went from 0.8 to 1.9 N/m with the mesh and the thickness.", "The cut leaves half of one plane on each side, and a face that ends in a whole plane can have very different values.", "The cut breaks 9.0 Co–S (2.25 Å) and 4.5 Cu–S (2.24 Å) bonds per nm², for the two new faces together.", "The slab is bare and stoichiometric. A learned potential (PET-OMat) chose its cut and starting positions, from which r²SCAN relaxed it. A reconstruction may have been missed, and no other thickness was tried."], "structure": {"origin_choice": 2, "cell": {"a": 9.428}, "sites": [["Cu", "8a", 0.125, 0.125, 0.125], ["Co", "16d", 0.5, 0.5, 0.5], ["S", "32e", 0.2621, 0.2621, 0.2621]], "relaxed_in": "r²SCAN", "starting_structure": "a measured one from the Crystallography Open Database", "slab": {"atoms": 84, "thickness_A": 14.1, "surface_cell": {"a": 9.43, "b": 9.43, "gamma": 90.0}}}, "values": {"surface_energy_J_per_m2": 0.88, "work_function_eV": 5.4, "tensile_surface_stress_averaged_over_directions_N_per_m": 0.0, "outer_atoms_move_out_from_slab_middle_A": {"Cu": -0.58}}, "ground_state": {"method": "r²SCAN", "program": "dft", "energy_above_hull_meV_per_atom": 0, "magnetic_order": "none"}, "notes_on_the_results": {"notes": ["Another cut of this face gives 0.9 J/m², as the mean of its two sides."]}, "run_times": {"this_property": ["The learned potential PET-OMat, first guess at the structure, which DFT may not use (14 atoms): 10 s on 4 vCPUs (AMD EPYC).", "The learned potential PET-OMat, screening and relaxations of candidate slabs, 3 runs (at most 112 atoms): from 2.0 min (1 face) to 6.0 min (8 faces) on 16 vCPUs, summing to 10 min.", "r²SCAN relaxation in a fixed cell, 5 runs (cell with vacuum): from 33 s (28 atoms, 36 k-points, 5 steps) to 2.4 min (84 atoms, 16 k-points, 6 steps) on 16 vCPUs (AMD EPYC), summing to 6.8 min.", "r²SCAN single point, 7 runs: from 29 s (28 atoms, 81 k-points, cell with vacuum) to 2.5 min (84 atoms, 36 k-points, cell with vacuum) on 16 vCPUs (AMD EPYC), summing to 9.8 min.", "r²SCAN single point, 3 runs (14 atoms): from 99 s (972 k-points) to 2.9 min (1,080 k-points) on 4 vCPUs (AMD EPYC), summing to 6.3 min.", "Together these used 7.6 vCPU-hours.", "These runs were for 5 cuts of its faces together."]}}